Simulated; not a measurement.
{"formula": "RuRh6Ga", "space_group": "P4/mmm", "property": "plasma frequency and Fermi velocity", "method": {"name": "r²SCAN", "program": "The DFT code and BoltzTraP2 26.3.1", "known_error": "In our tests on 28 metals, its plasma frequencies missed the measured ones by 13% in the median and were mostly too high, most of all in the magnets Fe and FeSn, at 1.7 and 2.6 times the measured."}, "notes": ["BoltzTraP2 interpolated the bands from 450 irreducible k-points. The sums over the Fermi surface are at 300 K, without spin–orbit coupling. The plasma frequency is Drude's, unscreened. All electrons are taken to have one mean free path λ, which isn't calculated. Correlations that make electrons heavier are left out."], "structure": {"cell": {"a": 3.795, "c": 7.615}, "sites": [["Ru", "1a", 0, 0, 0], ["Rh", "1c", 0.5, 0.5, 0], ["Rh", "1d", 0.5, 0.5, 0.5], ["Rh", "4i", 0, 0.5, 0.2451], ["Ga", "1b", 0, 0, 0.5]], "relaxed_in": "r²SCAN", "starting_structure": "a calculated one from the Alexandria database"}, "values": {"plasma_frequency_eV": 5.37, "rms_fermi_velocity_1e5_m_per_s": 4.61, "resistivity_times_mean_free_path_1e-16_ohm_m2": 8.32, "lowest_plasma_frequency_eV": 3.58, "highest_plasma_frequency_eV": 6.07, "resistivity_times_mean_free_path_along_best_axis_1e-16_ohm_m2": 6.61, "resistivity_times_mean_free_path_along_worst_axis_1e-16_ohm_m2": 17.3}, "ground_state": {"method": "r²SCAN", "program": "dft", "energy_above_hull_meV_per_atom": 9, "magnetic_order": "none"}, "notes_on_the_results": {"notes": ["The plasma frequency is 6.07 eV in the ab plane and 3.58 along c, with a root mean square of 5.37. On their own k-mesh, these sums have 0.71 states per eV and atom at the Fermi level.", "The resistivity times λ is 6.61 × 10⁻¹⁶ Ω m² in the ab plane and 17.3 along c, with a harmonic mean of 8.32."]}, "run_times": {"this_property": ["r²SCAN single point with band energies, 2 runs (8 atoms, 432 k-points): 14 s (bands at 75 k-points) and 25 s (bands at 175 k-points) on 4 vCPUs (AMD EPYC).", "r²SCAN single point with band energies, 3 runs (8 atoms, 432 k-points): from 11 s (bands at 450 k-points) to 13 s (bands at 320 k-points) on 16 vCPUs (AMD EPYC), summing to 37 s.", "BoltzTraP2, band interpolation and Boltzmann transport, 3 runs (8 atoms, 11 bands): from 5 s (175 irreducible k-points) to 6 s (450 irreducible k-points) on 4 vCPUs (AMD EPYC), summing to 17 s.", "Together these used 14 vCPU-minutes."]}}